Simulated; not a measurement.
{"formula": "CdZnTe2", "space_group": "I-42d", "property": "surface energy and band edges", "of": {"face": "(1 1 0)", "termination": "Te, with CdZn at 0.11 Å beneath it as cut"}, "method": {"name": "r²SCAN+rVV10 on a slab, with HSE06 for the band edges that are marked so", "program": "our DFT code", "known_error": "In our tests on ten faces, ionisation energies were on average 0.4 eV off in HSE06 and 0.8 in r²SCAN, and up to 1.1 and 1.7 too low (MgO), and seven faces' affinities 0.3 and 0.4 eV off on average, and up to 0.9 and 1.2; the surface energy is untested."}, "notes": ["The cut breaks 3.6 Cd–Te (2.82 Å) and 3.6 Zn–Te (2.64 Å) bonds per nm², for the two new faces together.", "The slab is bare and stoichiometric. A learned potential (PET-OMat) chose its cut and starting positions, from which r²SCAN+rVV10 relaxed it, with its middle held. A reconstruction may have been missed.", "The remaining notes are on the crystal's structure and ground state.", "Only estimates put some other structures of this formula higher, so one may still be lower. They rest partly on a stored DFT result in VASP's r²SCAN+rVV10, shifted by a fit to the scale of our DFT code's r²SCAN+rVV10, and partly on a structure that a learned potential relaxed, and DFT didn't.", "The gap in r²SCAN+rVV10 is typically 20 to 30% too narrow, by our tests.", "With spin–orbit coupling a gap in r²SCAN+rVV10 is usually too narrow, so it needn't be nearer the real one than the gap without."], "structure": {"cell": {"a": 6.321, "c": 12.476}, "sites": [["Cd", "4a", 0, 0, 0], ["Zn", "4b", 0, 0, 0.5], ["Te", "8d", 0.2745, 0.25, 0.125]], "relaxed_in": "r²SCAN+rVV10", "starting_structure": "a calculated one from the Materials Project", "slab": {"atoms": 40, "thickness_A": 22.3, "surface_cell": {"a": 7.67, "b": 7.67, "gamma": 108.8}}}, "values": {"surface_energy_J_per_m2": 0.4, "ionisation_energy_eV": 5.44, "electron_affinity_eV": 3.99, "ionisation_energy_hse06_eV": 5.68, "electron_affinity_hse06_eV": 3.8, "gap_at_face_eV": 1.45, "tensile_surface_stress_averaged_over_directions_N_per_m": 0.3, "outer_atoms_move_out_from_slab_middle_A": {"Te": 0.21}}, "ground_state": {"method": "r²SCAN+rVV10", "program": "our DFT code", "energy_above_hull_meV_per_atom": 4, "magnetic_order": "none"}, "notes_on_the_results": {"notes": ["The values leave out spin–orbit coupling, which takes the crystal's gap from 1.45 to 1.19 eV, and can move both band edges."]}, "run_times": {"this_property": ["The learned potential PET-OMat, first guess at the structure, which DFT may not use (8 atoms): 13 s on 4 vCPUs (Intel Xeon).", "The learned potential PET-OMat, screening and relaxations of candidate slabs, 3 runs (at most 128 atoms): from 84 s (1 face) to 3.1 min (13 faces) on 16 vCPUs, summing to 6.2 min.", "Our DFT code, r²SCAN+rVV10 relaxation in a fixed cell, 5 runs (cell with vacuum): from 33 s (24 atoms, 9 k-points, 4 steps) to 2.1 min (64 atoms, 6 k-points, 5 steps) on 16 vCPUs (AMD EPYC), summing to 6.8 min.", "Our DFT code, r²SCAN+rVV10 relaxation in a fixed cell (40 atoms, 3 k-points, cell with vacuum, 4 steps): 1.8 min on 4 vCPUs (Intel Xeon 6975P-C).", "Our DFT code, r²SCAN+rVV10 single point, 8 runs: from 14 s (8 atoms, 88 k-points) to 3.1 min (40 atoms, 8 k-points, cell with vacuum) on 4 vCPUs, summing to 11 min.", "Our DFT code, r²SCAN+rVV10 single point, 4 runs (cell with vacuum): from 19 s (48 atoms, 2 k-points) to 82 s (64 atoms, 8 k-points) on 16 vCPUs (AMD EPYC), summing to 3.5 min.", "Our DFT code, r²SCAN+rVV10 single point with band energies (40 atoms, 9 k-points, bands at 20 k-points, cell with vacuum): 5 s on one H100 GPU.", "Our DFT code, r²SCAN+rVV10 single point with band energies, 2 runs (8 atoms, bands at 1 k-point): 7 s (32 k-points) and 12 s (75 k-points) on 4 vCPUs.", "Our DFT code, r²SCAN+rVV10 single point with band energies, 2 runs (64 atoms, 8 k-points, bands at 14 k-points, cell with vacuum): 3.1 to 4.9 min each on 16 vCPUs (AMD EPYC).", "Our DFT code, HSE06 single point (8 atoms, 75 k-points): 20 s on 16 vCPUs (Intel Xeon).", "Our DFT code, HSE06 single point (24 atoms, 4 k-points, cell with vacuum): 9.6 min on 16 vCPUs (AMD EPYC).", "Our DFT code, HSE06 single point, 2 runs (2 k-points, cell with vacuum): 10 min (40 atoms) and 31 min (48 atoms) on 32 vCPUs (AMD EPYC).", "Together these used 32 vCPU-hours and 5 s of an H100.", "These runs were for 3 cuts of its faces together."]}}